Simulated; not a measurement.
{"formula": "TlBeCl3", "space_group": "C2/m", "property": "orbital make-up of the electronic states", "method": {"name": "r²SCAN+rVV10, with Löwdin's projections of the states", "program": "our DFT code", "known_error": "In our tests on 61 crystals, our DFT code and VASP agreed within 0.05 eV on a centre and 1 point on a share nine times in ten, but another choice of orbitals often changes a share by 10 to 60% of itself, and typically moves a centre by 0.1 eV, or by 0.3 for an early metal's d and 0.7 for a metal's p."}, "notes": ["Our DFT code projects the states on free atoms' orbitals, made orthogonal by Löwdin's method, and our own script averages over energy, so counts and shares are approximate.", "A shell's centre is the mean energy of the middle 80% of its filled states, over all its element's atoms, and its marks are the means around their 10% and 90% points. Its count includes its share of the bonds, so a formally empty shell has one too.", "Energies are from the valence-band top, and states are counted down to −17 eV. A shell may have gaps between its marks, so its centre is a mean and needn't be a level. Weight in a distant band can pull a mark far out, and the centre too.", "The shares of the highest filled and the lowest empty state are means over any states that are degenerate with them. Those within 0.3 eV can differ, since a flatter band nearby can outweigh that state.", "The rest of the states lies in shells that aren't named, such as most elements' outer s, or in no orbital, as between the atoms.", "These states are calculated without spin–orbit coupling, which would split Tl 6p.", "The remaining notes are on the crystal's structure and ground state.", "Without spin–orbit coupling, the gap in r²SCAN+rVV10 of a halide of Tl or Pb is typically about 10% too narrow.", "With spin–orbit coupling a gap in r²SCAN+rVV10 is usually too narrow, so it needn't be nearer the real one than the gap without."], "structure": {"cell": {"a": 10.615, "b": 8.752, "c": 5.171, "beta": 91.94}, "sites": [["Tl", "4i", 0.1729, 0, 0.7498], ["Be", "4g", 0, 0.3441, 0], ["Cl", "4i", 0.3979, 0, 0.2103], ["Cl", "8j", 0.113, 0.2191, 0.2271]], "relaxed_in": "r²SCAN+rVV10", "starting_structure": "a calculated one from the Open Quantum Materials Database"}, "values": {"filled_shells": {"Tl 6s": {"electrons_per_atom": 1.9, "centre_eV": -2.58, "lower_mark_eV": -4.3, "upper_mark_eV": -0.3}, "Tl 6p": {"electrons_per_atom": 0.7, "centre_eV": null, "lower_mark_eV": null, "upper_mark_eV": -1.0}, "Cl 3p": {"electrons_per_atom": 5.4, "centre_eV": -1.89, "lower_mark_eV": -4.0, "upper_mark_eV": -0.6}}, "shares_within_0.3_eV_of_the_valence_band_top_percent": {"Cl 3p": 70, "Tl 6s": 28, "Tl 6p": 1, "the rest": 1}, "shares_within_0.3_eV_of_the_conduction_band_bottom_percent": {"Tl 6p": 86, "Cl 3p": 3, "Tl 6s": 1, "the rest": 11}, "shares_of_the_highest_filled_state_percent": {"Cl 3p": 61, "Tl 6s": 37, "Tl 6p": 1, "the rest": 1}, "shares_of_the_lowest_empty_state_percent": {"Tl 6p": 86, "Cl 3p": 2, "the rest": 12}}, "ground_state": {"method": "r²SCAN+rVV10", "program": "our DFT code", "energy_above_hull_meV_per_atom": 0, "magnetic_order": "none"}, "notes_on_the_results": {"notes": ["Part of Tl 6p lies far down, among the s bands, which pull its lower mark down to −14.3 eV, and can pull its centre too, which comes out at −4.07 eV, so neither is given as a value."]}, "run_times": {"this_property": ["Our DFT code, r²SCAN+rVV10 single point with density of states (10 atoms, 80 k-points, 704-point k-mesh for the density of states): 20 s on 16 vCPUs (Intel Xeon)."]}}